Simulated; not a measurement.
{"formula": "W2NiP3", "space_group": "C2/m", "property": "Bader charges", "method": {"name": "r²SCAN, with Bader's analysis of the density", "program": "our DFT code", "known_error": "In our tests on over 100 crystals, our DFT code's and VASP's mean charges of an element differed by 0.01 e in the median, and by about 0.3 e at most, in perchlorates, where our DFT code's match a calculation with all the electrons."}, "notes": ["Sites are numbered by element in the order of the structure's list, and are given only where an element's atoms differ by 0.05 e or more.", "A Bader charge is not an oxidation state: in a salt it's usually smaller, and in an alloy it also counts how the atoms share the space.", "Our own script averages the atoms' charges, and gives any maximum of the density on a bond between two like atoms of a non-metal or metalloid to those atoms.", "Electrons between the atoms, as in an electride, count as an atom's unless the density has a maximum there.", "The values leave out spin–orbit coupling."], "structure": {"cell": {"a": 12.58, "b": 3.267, "c": 8.472, "beta": 105.17}, "sites": [["W", "4i", 0.1747, 0, 0.8753], ["W", "4i", 0.3226, 0, 0.6314], ["Ni", "2a", 0, 0, 0], ["Ni", "2d", 0, 0.5, 0.5], ["P", "4i", 0.0192, 0, 0.3101], ["P", "4i", 0.3185, 0, 0.3448], ["P", "4i", 0.3746, 0, 0.9368]], "relaxed_in": "r²SCAN", "starting_structure": "a calculated one from the Materials Project"}, "values": {"mean_charges_e": {"W": 1.02, "Ni": 0.18, "P": -0.74}, "charges_of_unlike_sites_e": {"P1": -0.59, "P2": -0.88, "P3": -0.74}, "mean_basin_volumes_Å3": {"W": 13.6, "Ni": 10.1, "P": 15.5}}, "ground_state": {"method": "r²SCAN", "program": "our DFT code", "energy_above_hull_meV_per_atom": 45, "magnetic_order": "none"}, "run_times": {"this_property": ["Our DFT code, r²SCAN single point with Bader charges (12 atoms, 576 k-points): 14 s on 16 vCPUs (AMD EPYC)."]}}